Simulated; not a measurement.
{"formula": "K2Co(H2P2O7)2·2H2O", "space_group": "P-1", "property": "relaxed structure and formation energy", "method": {"name": "r²SCAN+U (U = 2.3 eV on Co)", "program": "dft", "known_error": "On oxides and halides with a U in our tests, it missed measured formation enthalpies by 0.03 eV per atom and volumes by 1% on average. Its competing phases and elements may have used any of our builds. Put on one zero, their energies agreed within 0.13 meV per atom in nine of ten, but about one magnetic run in fifty ended in another state."}, "notes": ["The hull is built from a list of measured and predicted phases of these elements, in the same method. Most of those were relaxed by a learned potential and then loosely by DFT, which in a few left the potential's cell as it was.", "The energies of the metals with a U, and of O₂, F₂ and Cl₂, each have a shift that is fitted to measured formation enthalpies.", "The formation energy leaves out zero-point energy, which matters with so much hydrogen.", "A label such as H1 counts that element's sites, in the structure's order.", "The formation energy is relative to bcc K, Co's fitted energy, H₂ molecules, black P (measured enthalpies usually start from red P or else from white P, which lies higher) and O₂'s fitted energy.", "Our list of phases has no other structure of this formula, so none was compared.", "In our tests on oxides, the gap in r²SCAN with a U missed measured ones by 0.5 eV on average, and was about as often too wide as too narrow.", "r²SCAN+U can choose the wrong magnetic order, or give one to a crystal that really has none."], "caution": "Some of these results are doubtful; see the notes after them.", "structure": {"cell": {"a": 6.84, "b": 7.387, "c": 7.556, "alpha": 80.02, "beta": 72.37, "gamma": 82.78}, "sites": [["K", "2i", 0.3881, 0.7586, 0.2001], ["Co", "1a", 0, 0, 0], ["H", "2i", 0.1272, 0.1761, 0.6424], ["H", "2i", 0.1124, 0.3143, 0.7838], ["H", "2i", 0.2501, 0.4513, 0.0308], ["H", "2i", 0.4477, 0.2267, 0.4277], ["P", "2i", 0.1786, 0.2226, 0.2558], ["P", "2i", 0.2499, 0.6863, 0.74], ["O", "2i", 0.0496, 0.2086, 0.7668], ["O", "2i", 0.063, 0.7345, 0.6469], ["O", "2i", 0.2075, 0.1024, 0.1071], ["O", "2i", 0.2424, 0.8215, 0.8694], ["O", "2i", 0.2411, 0.487, 0.8308], ["O", "2i", 0.2655, 0.1447, 0.4157], ["O", "2i", 0.2669, 0.4141, 0.1631], ["O", "2i", 0.4345, 0.7092, 0.5585]], "relaxed_in": "r²SCAN+U (U = 2.3 eV on Co)", "before_relaxation": {"source": "a measured one from the Crystallography Open Database", "space_group": "P-1", "cell": {"a": 6.874, "b": 7.356, "c": 7.614, "alpha": 80.74, "beta": 72.4, "gamma": 83.48}, "sites": [["K", "2i", 0.3929, 0.7657, 0.2031], ["Co", "1a", 0, 0, 0], ["H", "2i", 0.102, 0.192, 0.676], ["H", "2i", 0.106, 0.29, 0.78], ["H", "2i", 0.248, 0.455, 0.063], ["H", "2i", 0.489, 0.248, 0.417], ["P", "2i", 0.1751, 0.2285, 0.2538], ["P", "2i", 0.2515, 0.6897, 0.7407], ["O", "2i", 0.0496, 0.2064, 0.7702], ["O", "2i", 0.0649, 0.7309, 0.6518], ["O", "2i", 0.2049, 0.107, 0.1068], ["O", "2i", 0.2435, 0.8267, 0.8681], ["O", "2i", 0.2467, 0.4928, 0.831], ["O", "2i", 0.2599, 0.1514, 0.4118], ["O", "2i", 0.2628, 0.4188, 0.1647], ["O", "2i", 0.4309, 0.7143, 0.5601]]}}, "values": {"formation_energy_eV_per_atom": -1.926, "energy_above_hull_meV_per_atom": 0, "band_gap_eV": 4.02, "gap_is_direct": true, "least_direct_gap_eV": 4.02, "density_g_per_cm3": 2.44, "volume_Å3_per_atom": 11.53, "magnetic_order": "ferromagnetic", "kind_of_order_is_decided_in_this_method": false, "net_moment_μB_per_formula_unit": 3.0, "dimensions_of_bonding": 3, "is_polar": false, "nearest_neighbours_Å": {"H–O": 0.98, "P–O": 1.5, "Co–O": 2.09, "K–O": 2.76}, "neighbours": {"K": "10 O at 2.76 to 3.42 Å [1 more O at 3.85 Å]", "Co": "6 O (2 at 2.09 and 4 at 2.10 Å) [CoO₆ octahedron, angles 86 to 94°]", "H1 and H3": "1 O at 0.98 to 1.03 Å, facing 1 O at 1.51 to 1.73 Å (O–H···O 174°)", "H2": "1 O at 0.98 Å, facing 1 O at 1.78 Å (O–H···O 173°)", "H4": "1 O at 1.02 Å, facing 1 O at 1.48 Å (O–H···O 176°)", "P1 and P2": "4 O at 1.50 to 1.61 Å", "O1": "2 H at 0.98 Å (107° apart), 1 Co at 2.10 Å and 1 K at 2.91 Å", "O2": "2 P at 1.61 Å (130° apart) and 1 K at 3.42 Å", "O3": "1 P at 1.50 Å, 1 Co at 2.10 Å (P–O–Co 133°) and 2 K at 2.76 and 3.18 Å", "O4": "1 P at 1.50 Å, 1 Co at 2.09 Å (P–O–Co 131°) and 1 K at 2.91 Å", "O5": "1 H at 1.51 Å (bonded to another atom), 1 P at 1.51 Å and 1 K at 2.90 Å", "O6": "1 H at 1.48 Å (bonded to another atom), 1 P at 1.50 Å and 1 K at 3.42 Å", "O7": "1 H at 1.03 Å, 1 P at 1.57 Å and 2 K at 2.86 and 3.36 Å", "O8": "1 H at 1.02 Å, 1 P at 1.56 Å and 1 K at 2.78 Å"}, "shortest_distances_of_other_pairs_Å": {"K–Co": 3.58, "K–P": 3.59}, "lowest_mixture_of_other_formulas": [{"formula": "K(H3PO4)(H2PO4)", "space_group": "P2_1/c", "share_of_atoms": 0.344, "formation_energy_eV_per_atom": -1.868, "structure_is_from": "the Materials Project"}, {"formula": "KH2PO4", "space_group": "Fdd2", "share_of_atoms": 0.344, "formation_energy_eV_per_atom": -2.038, "structure_is_from": "the Materials Project"}, {"formula": "Co2P2O7·2H2O", "space_group": "P2_1/c", "share_of_atoms": 0.183, "formation_energy_eV_per_atom": -1.783, "structure_is_from": "the Materials Project"}, {"formula": "CoH2P2O7", "space_group": "C2/c", "share_of_atoms": 0.129, "formation_energy_eV_per_atom": -1.972, "structure_is_by_analogy": true}], "energy_above_that_mixture_meV_per_atom": -2}, "measured": ["Measured at 292 K: a = 6.874 Å, b = 7.356 Å, c = 7.614 Å, α = 80.74°, β = 72.40° and γ = 83.48° (Lamhamdi et al., Acta Crystallographica E, 2011; COD 2230515). The relaxed volume is 1.1% smaller. In the measured cell, the relaxed fractional coordinates put every atom but H within 0.08 Å of its measured place, and every H within 0.33 Å. A measured place of H is often rough, above all where it was found with X-rays, which hardly see H and put it too near the atom that it is bonded to.", "Measured: volume 11.66 Å³/atom (292 K, diffraction)."], "notes_on_the_results": {"notes": ["DFT reaches this structure both by itself and after a learned potential has taken the relaxation's first steps. No distortion of lower symmetry was looked for, except any that an order of spins or orbitals brings, so the crystal may be unstable against one.", "Another state ties with parallel spins, which are shown by convention.", "The lowest orders that were compared lie within 1 meV per magnetic atom of each other, so in this method the crystal would order only below about 10 K, if at all, unless other pairs of spins couple more strongly.", "Through its 6 O, Co shares corners with 4 P. Through its 4 O, each P shares corners with 1 Co and 1 P (P–O–P 130°). That count leaves out K.", "The relaxed crystal is itself among the listed phases, one from the Materials Project, and the Materials Project or the COD lists a sample in its space group.", "The magnetic order is undecided, since the lowest states are too close to rank with confidence.", "Occupations of the d shells' natural orbitals, out of 1 for each spin, with U = 2.3 eV on Co: Co, majority 1.00 × 4, 0.99 and minority 1.00 × 2, 0.10, 0.09, 0.03.", "The electrons with a U may settle in several states, and this is the lowest that a search found in this cell.", "The band gap is direct, at the zone-boundary point k = (0, 0.5, 0.5). Both edges of the gap belong to the minority spin. Here k is in the reciprocal axes of the conventional cell."]}, "run_times": {"relaxation_and_ground_state": ["The learned potential PET-OMat, first guess at the structure, which DFT may not use (31 atoms): 13 s on 4 vCPUs (AMD EPYC).", "r²SCAN+U single point, 25 runs: from 5 s (31 atoms, 36 k-points, light settings) to 67 s (62 atoms, 72 k-points, spin-polarised) on 16 vCPUs (AMD EPYC), summing to 8.1 min.", "r²SCAN+U search for the lowest filling of the orbitals, 3 runs (31 atoms, 8 k-points, spin-polarised, light settings): 45 s to 1.9 min each on 4 vCPUs (AMD EPYC), summing to 4.2 min.", "r²SCAN+U relaxation, 2 runs (31 atoms, spin-polarised, 11 steps): 33 s (3×3×3 k-mesh) and 45 s (36 k-points) on 16 vCPUs (AMD EPYC).", "r²SCAN+U single point with band energies, 2 runs (31 atoms, 144 k-points, spin-polarised): 48 s (bands at 56 k-points) and 74 s (bands at 130 k-points) on 16 vCPUs (AMD EPYC).", "Together these used 3.4 vCPU-hours."]}}